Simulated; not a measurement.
{"formula": "SrCuIrO6", "space_group": "C2", "property": "piezoelectric response", "method": {"name": "r²SCAN, from the Berry phases and stresses of strained cells, the Born charges and the vibrations at Γ, at 0 K, with those charges from Berry phases, and with the electronic permittivity in HSE06, in its magnetic order and averaged over that order's domains", "program": "dft", "known_error": "In our tests of r²SCAN on three crystals like wurtzite, d₃₃ was 2 to 20% from the measured one, and a soft crystal's coefficients, or those whose electrons' and atoms' parts largely cancel, can be much further off; none of those tests was on a magnet."}, "notes": ["Perturbation theory here doesn't take r²SCAN with spin, so the electronic permittivity, on which k² and g rest in part, is HSE06's. In our tests HSE06's electronic permittivity was 5% below the measured one in MnO, and 7 to 25% below PBEsol+U's in four oxides.", "The coefficients are the independent ones of one structural domain, in Voigt's notation, with x along a and y in the plane of a and b. e is for a held strain, and d for a free crystal. Both change sign in the inverted crystal.", "The values leave out spin–orbit coupling.", "The remaining notes are on the crystal's structure and ground state.", "r²SCAN binds monovalent Cu in oxides too weakly against divalent Cu and the metal, by about 0.1 eV for each Cu atom in our test against measurement. So it makes Cu₂O unstable against CuO and Cu, though the real one is stable.", "The magnetic orders were compared without spin–orbit coupling, which is strong on Ir, and can change which is lowest.", "r²SCAN can choose the wrong magnetic order, or give one to a crystal that really has none."], "caution": "The crystal's structure or ground state is in some doubt; see the notes after the results.", "values": {"largest_longitudinal_e_C_per_m2": 0.27, "largest_longitudinal_d_pC_per_N": 3.8, "largest_shear_d_pC_per_N": 16.5, "size_of_hydrostatic_d_pC_per_N": 0.6, "largest_longitudinal_g_mV_m_per_N": 36.5, "largest_thickness_coupling_k2_percent": 0.6, "largest_shear_thickness_coupling_k2_percent": 3.5, "largest_clamped_film_e31f_C_per_m2": 0.6, "largest_harvesting_figure_GPa": 3.0, "e_C_per_m2": {"e14": -0.07, "e16": 0.12, "e21": -0.43, "e22": 0.05, "e23": 0.19, "e25": 0.33, "e34": -0.3, "e36": 0.14}, "d_pC_per_N": {"d14": -1.3, "d16": 3.0, "d21": -6.7, "d22": 3.5, "d23": 3.8, "d25": 12.7, "d34": -10.4, "d36": 0.8}, "elastic_constants_GPa": {"C11": 164, "C12": 76.9, "C13": 61.0, "C22": 177, "C23": 54.7, "C33": 99.1, "C44": 27.6, "C55": 38.0, "C66": 33.9, "C15": 13.0, "C25": -20.6, "C35": 2.1, "C46": -10.5}}, "structure": {"cell": {"a": 5.431, "b": 8.54, "c": 5.273, "beta": 94.79}, "sites": [["Sr", "2a", 0, 0, 0], ["Cu", "2b", 0, 0.6964, 0.5], ["Ir", "2b", 0, 0.3525, 0.5], ["O", "4c", 0.123, 0.5351, 0.6957], ["O", "4c", 0.158, 0.2349, 0.7426], ["O", "4c", 0.1948, 0.8456, 0.673]], "relaxed_in": "r²SCAN", "starting_structure": "a calculated one from the Alexandria database"}, "ground_state": {"method": "r²SCAN", "program": "dft", "energy_above_hull_meV_per_atom": 83, "magnetic_order": "antiferromagnetic"}, "notes_on_the_results": {"notes": ["The longitudinal e is largest in size along (x, y, z) = (−0.51, 0.56, 0.66), at −0.27 C/m². Of that, +0.07 comes from the electrons with the atoms held, and −0.34 from the atoms' shifts.", "A plate's most nearly longitudinal thickness vibration has a coupling k² of up to 0.6%, with the plate's normal along (x, y, z) = (−0.32, 0.47, 0.82). Along it, the static permittivity with the cell held is 10.9, and the stiffness against stretching is 121 GPa. A shear thickness vibration's k² is up to 3.5%, with the normal along (x, y, z) = (0.03, 0.00, 1.00). Its motion is along (x, y, z) = (0.00, 1.00, 0.00), with an e of 0.29 C/m² in size and a stiffness at zero field of 27.1 GPa. The static permittivity along that normal is 10.0.", "In a film that its substrate holds in the plane, the transverse coefficient e₃₁,f, which is the charge on its faces for a stretch in the plane, is up to 0.60 C/m² in size, with the film's normal along (x, y, z) = (0.13, 0.98, 0.13). With that normal, e₃₁,f is −0.60 C/m² for a stretch along (x, y, z) = (0.92, −0.07, −0.39), against +0.30 for one across that. Of the −0.60, +0.28 comes from the electrons with the atoms held, and −0.88 from the atoms' shifts, to which the vibration at 537 cm⁻¹ (99% O, by kinetic energy) gives −0.59. The harvesting figure e₃₁,f²/ε is up to 3.0 GPa, with the normal along (x, y, z) = (0.14, 0.98, 0.16), where the film's relative permittivity is 13.4.", "In size, the largest longitudinal d is 3.8 pC/N, along (x, y, z) = (−0.52, −0.52, 0.69). The largest voltage coefficient g of a plate with electrodes on its faces, which is d over the free crystal's permittivity, both along its normal, is 36.5 mV m/N, along (x, y, z) = (−0.48, −0.48, 0.73). The largest shear coefficient of any cut is 16.5 pC/N in size, with the field along b, and the shear in the plane normal to the field. The hydrostatic coefficient, which is the polarisation that an equal pressure on all sides gives, is 0.6 pC/N in size. For a field along the polar axis, in whichever sense gives the larger result, the least of the three principal strain coefficients is −7.1 pC/N.", "For comparison, the crystal was relaxed again and calculated wholly in PBEsol, with a U of 2.5 eV on Ir. Its volume there is 1.1% smaller. Its gap on the k-mesh is then 0.31 eV. That gives a largest longitudinal e of 0.27 C/m² and d of 4.6 pC/N. That relaxation, and any run in PBEsol with phonons or Berry phases, count in this record's times, but not in its values.", "The remaining notes are on the crystal's structure and ground state.", "Without a U, the gap in r²SCAN of a compound with moments on an open d shell can be several times too narrow."]}, "run_times": {"this_property": ["r²SCAN finite-difference Γ-point phonons with their ground state (18 atoms, 168 k-points, spin-polarised): 55 min on 16 vCPUs (Intel Xeon).", "r²SCAN single point with Berry-phase polarisation, 68 runs (18 atoms, spin-polarised): from 27 s (240 k-points) to 5.0 min (378 k-points) on 16 vCPUs, summing to 1.8 h.", "HSE06 single point (18 atoms, 40 k-points, spin-polarised): 3.3 min on 16 vCPUs (Intel Xeon).", "HSE06 DFPT permittivity and Born charges with their ground state (18 atoms, 40 k-points, further k-points of its own for the field's response, spin-polarised): 14 min on 32 vCPUs (Intel Xeon).", "PBEsol+U single point, 10 runs (18 atoms, spin-polarised): from 19 s (24 k-points, light settings) to 67 s (56 k-points) on 4 vCPUs (Intel Xeon), summing to 6.3 min.", "PBEsol+U single point, 2 runs (18 atoms, spin-polarised): 20 s (168 k-points) and 58 s (192 k-points) on 16 vCPUs.", "PBEsol+U search for the lowest filling of the orbitals, 2 runs (18 atoms, 12 k-points, spin-polarised, light settings): 14 s each on 4 vCPUs (Intel Xeon).", "PBEsol+U relaxation (18 atoms, 96 k-points, spin-polarised, 7 steps): 63 s on 16 vCPUs (Intel Xeon).", "PBEsol+U single point with band energies, 3 runs (18 atoms, 168 k-points, spin-polarised): from 37 s (bands at 15 k-points) to 85 s (bands at 299 k-points) on 16 vCPUs (Intel Xeon), summing to 3.0 min.", "PBEsol+U DFPT Γ-point phonons, permittivity and Born charges with their ground state (18 atoms, 168 k-points, further k-points of its own for the field's response, spin-polarised): 10 min on 16 vCPUs (Intel Xeon).", "PBEsol+U single point with Berry-phase polarisation, 13 runs (18 atoms, 378 k-points, spin-polarised): 24 s to 2.0 min each on 16 vCPUs, summing to 14 min.", "Together these used 60 vCPU-hours."]}}